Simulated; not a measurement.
{"formula": "Li4NH", "space_group": "I4_1/a", "property": "large polarons", "method": {"name": "r²SCAN, by Fröhlich's model and Feynman's solution of it, from the band masses, the Born charges and the vibrations at Γ", "program": "dft", "known_error": "In our tests on six simple semiconductors and halides, the electrons' coupling lay within 20% of the value that follows from measurements in five (listed by Devreese, arXiv:cond-mat/0004497) and was half of it in CuCl (whose measured phonon we took from memory), and holes, edges of d or f bands and compounds of Pb, Bi or Po weren't tested."}, "notes": ["Masses are in electron masses, at the polar phonons' energy from each band edge, and α is the Fröhlich coupling. The model leaves out short-range forces, which can trap a carrier whatever its α.", "Here k is in the reciprocal vectors of the cell that is given.", "The remaining notes are on the crystal's structure and ground state.", "The gap in r²SCAN is typically 20 to 30% too narrow, by our tests."], "structure": {"origin_choice": 2, "cell": {"a": 4.831, "c": 9.832}, "sites": [["Li", "16f", 0.1922, 0.0441, 0.2824], ["N", "4a", 0, 0.25, 0.125], ["H", "4b", 0, 0.25, 0.625]], "relaxed_in": "r²SCAN", "starting_structure": "a measured one from the Crystallography Open Database"}, "values": {"electron_frohlich_coupling": 1.22, "electron_polaron_binding_meV": 99, "electron_polaron_mass_m_e": 0.67, "hole_frohlich_coupling": 3.21, "hole_polaron_binding_meV": 267, "hole_polaron_mass_m_e": 7.2, "mean_longitudinal_polar_phonon_meV": 80}, "ground_state": {"method": "r²SCAN", "program": "dft", "energy_above_hull_meV_per_atom": 0, "magnetic_order": "none"}, "notes_on_the_results": {"notes": ["ε∞ is 4.60 and ε₀ is 10.9, and 1/ε∞ − 1/ε₀, as a mean over directions, is 0.126. The longitudinal polar modes that screen most lie between 29 and 121 meV. One mean stands for them only roughly.", "Electrons, at Γ: the conductivity mass is 0.54, and α uses ⟨√m⟩² = 0.52. Summed over the polar modes, α is 1.22, and with a mean phonon of 80 meV the length √(ħ/2mω) is 9.6 Å. The polaron is bound by 98.8 meV, and its mass is 0.67.", "Holes, at a point near k = (0.37, 0.42, 0.44): the conductivity mass is 3.3, and α uses ⟨√m⟩² = 3.6. Summed over the polar modes, α is 3.21, and with a mean phonon of 79 meV the length √(ħ/2mω) is 3.6 Å. The polaron is bound by 267 meV, and its mass is 7.2. With the band's anisotropy, the coupling adds to the polaron's mass, to first order, as α = 3.60 would in a round band. By direction and band, the masses run from about 1.7 to 6.6 or more, so one mass stands for them only roughly. So heavy a carrier, with so short a length, may really be a small polaron, which this model doesn't describe.", "Each band within 0.12 eV of an edge is calculated out to 0.4 Å⁻¹ from it, and interpolated smoothly between the calculated directions. The conductivity mass is from the carriers' mean squared speed in those bands, by Boltzmann's weights. Their kT is set to two fifths of the phonons' energy, so that a parabolic band's current would be carried at that energy.", "For the coupling and the range of masses, a band is taken as a parabola in each direction, which understates α and the polaron's mass where it flattens further out. Where it doesn't reach the phonons' energy, the parabola is fitted where it comes nearest to that, and is rough. In the coupling, a split-off band counts by its Boltzmann factor at 300 K, or is left out if it's over 0.04 eV away and flat in some direction. A polaron's mass is the conductivity mass times the factor that Feynman's whole solution gives for the ellipsoid that best fits its band."]}, "run_times": {"this_property": ["r²SCAN DFPT Γ-point phonons, permittivity and Born charges with their ground state (12 atoms, 128 k-points, further k-points of its own for the field's response): 18 s on 4 vCPUs (AMD EPYC 9R45).", "r²SCAN single point with band energies, 2 runs (12 atoms, 75 k-points): 4 s (bands at 1 k-point) and 5 s (bands at 49 k-points) on 4 vCPUs (AMD EPYC).", "r²SCAN single point with band energies (12 atoms, 75 k-points, bands at 393 k-points): 6 s on 16 vCPUs (AMD EPYC).", "Together these used 3.4 vCPU-minutes."]}}